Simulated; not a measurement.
{"property": "core-level binding energies and their shifts (XPS)", "surface": "amorphous HfO₂ with 6.7 OH per nm²", "species": "HCOOH (formic acid), adsorbed whole. 1 of its O is bonded to 1 Hf of the surface. It donates 1 hydrogen bond.", "structure_from": "r²SCAN+rVV10 in our DFT code relaxed it, after a search with a learned potential. It's the lowest structure found in which the adsorbate stays whole, but the search also met a lower product of a reaction. In that functional it lies at -1.24 eV from the clean slab and the free adsorbate.", "series": ["Core levels after adsorption of the carboxylic acids, RCOOH, on amorphous HfO₂ with 6.7 OH per nm², changing the group R", "Core levels after adsorption of HCOOH on hydroxylated amorphous oxides, changing the oxide", "Core levels after adsorption of HCOOH on hydroxylated HfO₂, changing its form and face"], "slab": "The slab was cut from a glass that the learned potential PET-MAD-S 1.6 quenched from the melt, and that r²SCAN+rVV10 relaxed to zero stress. Its lower part is held, and carries three split water molecules. That potential placed the water, and annealed the slab, and r²SCAN+rVV10 then chose among several forms. Here its cell has 65 O, 28 Hf, 16 H and C in all, on 1.19 nm², which makes 0.84 of the added species per nm². This is one patch of 1.2 nm² of one glass, whose sites differ from each other and from other patches'.", "definition": "A binding energy is the energy that takes one electron out of that atom's core shell, with the other electrons relaxed and the nuclei held, as in the main line of an X-ray photoelectron spectrum (XPS). It counts from the clean face's vacuum level, with the substrate's own lines held where they are on the clean face, as spectra are aligned in practice. A measured spectrum counts from the sample's Fermi level, and so lies several eV lower, so it's the distances between the lines here, the substrate's included, that compare with one. A shift is this line less the other, so that a positive one is a higher binding energy. Its initial-state part is the change in the depth of the shell's Kohn–Sham level without a hole, and its final-state part is the rest, which is negative where the hole is better screened. Satellites, multiplets and vibrations are left out.", "method": "Plane-wave PAW DFT in VASP 6.6.1, in r²SCAN, HSE06 and PBEsol, all on that one structure, with a cutoff of 450 eV, real-space projectors, Gaussian smearing of 0.05 eV, the Γ point, and the Coulomb kernel cut off across the vacuum. The PAW files are O, Hf_sv_GW, H and C. Each energy is the difference of two self-consistent total energies, with and without the hole (ΔSCF). The hole is spherical and has no spin, and the rest of the core is frozen. The runs have no spin. The electron leaves the slab. Our own classical correction turns the thin slab, with a hole in every cell, into a thick solid with one hole. It treats the hole as a charge in a layered dielectric (after Komsa and Pasquarello, Phys. Rev. Lett. 110, 095505, 2013), whose permittivity is the slab's own answer to a field in r²SCAN. With a hole the bands' fillings are held, with few or no empty bands, so VASP's warnings of too few bands and of their order are expected. The energy is minimised until a step gains under 3 meV, or for at most 16 steps (twice, if those still gain over 30), in PBEsol from the ground state's orbitals, and then in each other functional from the last one's. That aims at the state which grows out of the ground state, though where the hole pulls an empty level down, electrons can drift into it. Charges are Bader's, from critic2, and count the hole's own. They're only a rough guide to a shift, since a hole makes its atom's basin swell, and the border between two atoms of one element moves easily. So a species' gain of Bader electrons overstates what the hole draws from the slab, most of all where its atom is bonded to the surface. A bond here is a distance within about 0.4 Å of the sum of two covalent radii.", "scale": "The calculation gives only differences, so each functional is made to match one measured line of each element, which no shift depends on: O 1s at 539.9 eV in H2O gas (as given by Ozaki et al., 2016); C 1s at 290.84 eV in CH4 gas (as given by Wang and Chong, 2025); Hf 4f7/2 at 14.2 eV from the Fermi level in hafnium (as given by the X-Ray Data Booklet), with HSE06 made to match r²SCAN on HfCl4 gas instead. ", "known_errors": "Our lab check was on OH, water and small molecules on oxides, half of them on TiO₂. r²SCAN missed 14 measured shifts between two lines of one element in one sample by 0.30 eV on average, or 11% of their mean size (HSE06 by 0.31 eV and PBEsol by 0.29 eV), and by 1.1 at most, and had the right sign in 14 of the 14 of 0.2 eV or more. It missed 4 distances between lines of unlike elements by 0.34 eV on average, or 0.16% (HSE06 by 0.26 eV and PBEsol by 0.53 eV), and by 0.5 at most. That met our own marks. It had no case like this one, with such a species on this sort of substrate, so these values' errors may be larger. A transition metal's own line in a compound is less sure: r²SCAN missed 6 measured shifts of Ti, Cr, Fe and Co between gases by 0.45 eV on average, or 18% (HSE06 by 0.30 eV). The scale of Hf is set in a metallic crystal, and carries over to other materials less well. On such scales r²SCAN's binding energies of gases were off from measurements by -0.1 to +0.1 eV for Sn, -1.2 to -0.3 eV for Ti, -1.1 to -0.3 eV for Cr, +0.3 to +0.4 eV for Fe and +0.2 to +0.9 eV for Co (at most 0.3%), and no other element was tested. A distance between such a line and another element's has that error too, and shifts between like compounds should be surer. On the molecules by which we chose the PAW files, r²SCAN's shifts differed on average from those of all-electron PySCF, whose whole core relaxes, by 0.03 eV for O (2%; 8 molecules; 0.05 eV in the final-state part alone), 0.05 eV for C (1%; 10 molecules; 0.03 eV in the final-state part alone) and 0.04 eV for Hf (2%; 3 molecules; 0.25 eV in the final-state part alone). In tests on a few insulators and semiconductors, a line moved by 0.03 eV on average and 0.16 at most with the holes twice as far apart, at the same coverage (21 holes, in PBEsol); by 0.03 eV on average and 0.10 at most with a thicker slab (9 holes, in PBEsol); by 0.01 eV on average and 0.08 at most with a finer k-mesh (15 holes, in PBEsol); by 0.03 eV on average and 0.13 at most with a cutoff of 600 eV and exact projectors (9 holes, in r²SCAN). Between our thin slabs of one compound, the distance of the substrate's own lines from each other varies by up to about 0.4 eV (0.7 in SrTiO₃). No shift of a surface species from a free molecule was checked against measurements, and such a one also has the error of the face's vacuum level. The lines are for this coverage, and include the field of the species in the other cells. In three PBEsol tests outside metals, a quarter of the coverage moved a line by 0.14 to 0.37 eV, or 14 to 27% of the species' change to the vacuum level. A line also depends on its structure: bonds 0.02 Å shorter moved one molecule's Hf 4f by 0.22 eV.", "substrate": {"about": "Its own lines are of a hole on one atom near the clean slab's middle, which is only 6 Å under its outermost atoms, moved by their initial-state shifts to the mean of that element's atoms there.", "binding_energy_eV": {"Hf 4f7/2": {"r²SCAN": 20.53, "HSE06": 20.5, "PBEsol": 20.19}, "O 1s": {"r²SCAN": 534.35, "HSE06": 534.35, "PBEsol": 534.51}}, "standard_deviation_of_those_atoms'_levels_in_r²SCAN_eV": {"Hf": 0.2, "O": 0.3}, "electronic_permittivity_in_the_slab's_middle_in_r²SCAN": 4.4, "change_of_the_vacuum_level_from_the_clean_face's_in_r²SCAN_eV": -0.11}, "lines": [{"line": "O 1s", "atom": "O1", "which_is": "O in HCOOH, bonded to C, and to Hf of the surface", "atoms_like_it_with_itself": 1, "bond_lengths_ang": {"C": [1.23], "surface Hf": [2.35]}, "height_over_the_clean_face's_outermost_heavy_atom_ang": -1.3, "doubt": "Its energy was slow to settle, probably as electrons drifted into a level that the hole pulls down. So every functional's value may include some or all of that transfer, and a measured line may be split, or lie higher. ", "binding_energy_eV": {"r²SCAN": 537.6, "HSE06": 537.62, "PBEsol": 537.57}, "shifts": [{"from": "the substrate's own line", "eV": {"r²SCAN": 3.25, "HSE06": 3.27, "PBEsol": 3.06}, "initial-state_part_in_r²SCAN_eV": 1.86, "final-state_part_in_r²SCAN_eV": 1.39}, {"from": "free HCOOH's O bonded to C", "eV": {"r²SCAN": -1.28, "HSE06": -1.26, "PBEsol": -1.39}, "initial-state_part_in_r²SCAN_eV": 0.49, "final-state_part_in_r²SCAN_eV": -1.77}], "in_r²SCAN": {"bader_charge_without_and_with_the_hole_e": [-1.24, -0.7], "species'_gain_of_bader_electrons_with_the_hole": 0.17, "correction_for_the_hole's_images_already_included_eV": 2.64}}, {"line": "C 1s", "atom": "C2", "which_is": "C in HCOOH, bonded to H and 2 O", "atoms_like_it_with_itself": 1, "bond_lengths_ang": {"H": [1.1], "O": [1.23, 1.29]}, "height_over_the_clean_face's_outermost_heavy_atom_ang": -0.6, "doubt": "Its energy was slow to settle, probably as electrons drifted into a level that the hole pulls down. So every functional's value may include some or all of that transfer, and a measured line may be split, or lie higher. ", "binding_energy_eV": {"r²SCAN": 293.67, "HSE06": 294.21, "PBEsol": 293.4}, "shifts": [{"from": "free HCOOH's C bonded to H and 2 O", "eV": {"r²SCAN": -2.06, "HSE06": -1.71, "PBEsol": -2.19}, "initial-state_part_in_r²SCAN_eV": 0.34, "final-state_part_in_r²SCAN_eV": -2.4}], "in_r²SCAN": {"bader_charge_without_and_with_the_hole_e": [1.7, 0.47], "species'_gain_of_bader_electrons_with_the_hole": 0.44, "correction_for_the_hole's_images_already_included_eV": 2.5}}, {"line": "O 1s", "atom": "O3", "which_is": "O in HCOOH, bonded to H and C", "atoms_like_it_with_itself": 1, "bond_lengths_ang": {"H": [1.06], "C": [1.29]}, "hydrogen_bonds": ["donated to O, 1.43 Å from the H"], "height_over_the_clean_face's_outermost_heavy_atom_ang": -0.9, "binding_energy_eV": {"r²SCAN": 538.31, "HSE06": 538.33, "PBEsol": 538.23}, "shifts": [{"from": "the substrate's own line", "eV": {"r²SCAN": 3.96, "HSE06": 3.98, "PBEsol": 3.72}, "initial-state_part_in_r²SCAN_eV": 2.5, "final-state_part_in_r²SCAN_eV": 1.46}, {"from": "free HCOOH's O bonded to H and C", "eV": {"r²SCAN": -2.45, "HSE06": -2.42, "PBEsol": -2.53}, "initial-state_part_in_r²SCAN_eV": -0.48, "final-state_part_in_r²SCAN_eV": -1.97}], "in_r²SCAN": {"bader_charge_without_and_with_the_hole_e": [-1.23, -0.71], "species'_gain_of_bader_electrons_with_the_hole": 0.18, "correction_for_the_hole's_images_already_included_eV": 2.64}}, {"line": "Hf 4f7/2", "atom": "Hf4", "which_is": "surface Hf bonded to 6 O, and to O of the species", "atoms_like_it_with_itself": 1, "bond_lengths_ang": {"O": [2.01, 2.06, 2.1, 2.14, 2.2, 2.25], "species O": [2.35]}, "height_over_the_clean_face's_outermost_heavy_atom_ang": -3.2, "binding_energy_eV": {"r²SCAN": 20.93, "HSE06": 20.92, "PBEsol": 20.56}, "shifts": [{"from": "the substrate's own line", "eV": {"r²SCAN": 0.4, "HSE06": 0.43, "PBEsol": 0.38}, "initial-state_part_in_r²SCAN_eV": 0.29, "final-state_part_in_r²SCAN_eV": 0.11}], "in_r²SCAN": {"bader_charge_without_and_with_the_hole_e": [2.65, 2.79], "correction_for_the_hole's_images_already_included_eV": 2.36}}], "agreement_of_the_functionals": {"shifts_whose_sign_they_agree_on": 6, "shifts_whose_sign_they_disagree_on": 0, "their_mean_span": "0.21 eV, or 9% of the shifts' mean size"}, "clean_face's_top_atoms'_binding_energies_in_r²SCAN_eV": ["O bonded to H and 2 Hf, 2.6 Å deep: 535.39", "O bonded to H and 2 Hf, 1.3 Å deep: 536.52", "Hf bonded to 6 O, 3.3 Å deep: 20.79", "O bonded to H and Hf, 1.5 Å deep: 535.20", "Hf bonded to 7 O, 3.3 Å deep: 20.74", "O bonded to 3 Hf, 3.4 Å deep: 534.43", "O bonded to 4 Hf, 3.5 Å deep: 533.94", "O bonded to 4 Hf, 3.2 Å deep: 534.44"], "structure": {"about": "In Å, with z along the outward normal. The atoms with lines are numbered, and the rest of the species and the slab's nearest atoms follow.", "cell_ang": [[11.045, 0.0, 0.0], [-0.301, 10.819, 0.0], [0.0, 0.0, 24.0]], "atoms": ["O1 0.00 0.00 0.00", "C2 1.04 0.05 0.66", "O3 2.13 -0.59 0.42", "Hf4 -0.58 -1.20 -1.94", "H 1.98 -1.13 -0.48", "H 1.09 0.68 1.56", "O 1.50 -1.67 -1.72", "O -1.51 -1.72 -3.64", "O 0.36 0.33 -2.93", "O -2.13 -1.60 -0.58", "O -1.96 0.50 -2.11", "O -0.21 -3.39 -2.33", "H -2.23 -2.55 -0.35", "O 4.09 -0.14 -2.12", "Hf 2.29 -0.29 -3.23", "Hf 1.97 -3.62 -2.45", "O 3.83 -3.57 -1.33", "H -2.64 1.51 0.97", "H -5.77 -1.40 0.23", "Hf -3.59 -0.05 -1.11", "Hf -0.81 -3.45 -4.43", "Hf -1.02 1.75 -3.56", "O 3.29 -2.28 -3.46"]}, "run_times": ["the ground state of a slab in VASP, in PBEsol and then r²SCAN and then HSE06, with its answer to a field (110 atoms): 1,647 s on 16 vCPUs (AMD EPYC).", "a core hole of a slab in VASP, in PBEsol and then r²SCAN and then HSE06, 4 runs (110 atoms): 1,133 to 2,034 s each on 16 vCPUs (AMD EPYC)."]}